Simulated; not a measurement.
{"formula": "LiSi2N3", "space_group": "Cmc2_1", "property": "elastic stiffness", "method": {"name": "r²SCAN, from the stresses under strains of about 1% with the atoms relaxed, at 0 K", "program": "dft", "known_error": "In our tests of r²SCAN on semiconductors and insulators without moments, the bulk modulus was typically 6% from the measured one (167 crystals), and the shear modulus 4%, mostly too high (57)."}, "notes": ["The constants are the independent ones, in Voigt's notation, with x along a and y in the plane of a and b.", "The first three moduli are a polycrystal's, as Hill's means of Reuss's and Voigt's bounds, and they give the sound speeds and the Debye temperature. The hydrostatic bulk modulus is a single crystal's, in the limit of zero pressure. The minimum conductivity is Cahill's estimate of what vibrations alone would carry in the same solid fully disordered, at high temperature, and isn't the crystal's.", "An elastically stable crystal can still have unstable vibrations.", "The remaining notes are on the crystal's structure and ground state.", "The gap in r²SCAN is typically 20 to 30% too narrow, by our tests."], "structure": {"cell": {"a": 9.206, "b": 5.286, "c": 4.778}, "sites": [["Li", "4a", 0, 0.159, 0], ["Si", "8b", 0.1658, 0.3366, 0.4875], ["N", "4a", 0, 0.2255, 0.5666], ["N", "8b", 0.1981, 0.3606, 0.126]], "relaxed_in": "r²SCAN", "starting_structure": "a calculated one from the Materials Project"}, "values": {"bulk_modulus_GPa": 169, "shear_modulus_GPa": 132, "young_modulus_GPa": 314, "poisson_ratio": 0.19, "elastically_stable": true, "elastic_constants_GPa": {"C11": 365, "C12": 81.2, "C13": 70.3, "C22": 326, "C23": 66.7, "C33": 397, "C44": 146, "C55": 113, "C66": 116}, "density_g_per_cm3": 3.0, "hydrostatic_bulk_modulus_GPa": 169, "bulk_modulus_bounds_GPa": [169, 170], "shear_modulus_bounds_GPa": [131, 133], "universal_anisotropy_index": 0.09, "bulk_over_shear_modulus": 1.28, "young_moduli_along_x_y_z_GPa": [338, 301, 375], "linear_compressibilities_along_x_y_z_per_TPa": [1.89, 2.22, 1.81], "longitudinal_sound_speed_km_per_s": 10.7, "transverse_sound_speed_km_per_s": 6.63, "mean_sound_speed_km_per_s": 7.31, "debye_temperature_K": 1021, "minimum_lattice_thermal_conductivity_W_per_m_K": 2.9}, "ground_state": {"method": "r²SCAN", "program": "dft", "energy_above_hull_meV_per_atom": 0, "magnetic_order": "none"}, "run_times": {"this_property": ["r²SCAN relaxation in a fixed cell for the elastic constants, 7 runs (12 atoms, 144 k-points): from 7 s (2 steps) to 18 s (5 steps) on 4 vCPUs, summing to 1.7 min."]}}